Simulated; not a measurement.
{"formula": "CrWO4", "space_group": "Cmmm", "property": "relaxed structure and formation energy", "method": {"name": "r²SCAN+U (U = 1 eV on Cr and 3 eV on W)", "program": "dft", "known_error": "On oxides and halides with a U in our tests, it missed measured formation enthalpies by 0.03 eV per atom and volumes by 1% on average. Its competing phases and elements may have used any of our builds. Put on one zero, their energies agreed within 0.13 meV per atom in nine of ten, but about one magnetic run in fifty ended in another state."}, "notes": ["A learned potential took the relaxation's first steps, and DFT finished it. No distortion of lower symmetry was looked for, except any that an order of spins or orbitals brings, so the crystal may be unstable against one.", "The values with spin–orbit coupling rest on a further run, with no atom moved and the spins started along c. All the others leave it out.", "The hull is built from a list of measured and predicted phases of these elements, in the same method. Most of those were relaxed by a learned potential and then loosely by DFT, which in a few left the potential's cell as it was.", "The energies of the metals with a U, and of O₂, F₂ and Cl₂, each have a shift that is fitted to measured formation enthalpies.", "A label such as O1 counts that element's sites, in the structure's order.", "The formation energy is relative to Cr's fitted energy, W's fitted energy and O₂'s fitted energy.", "The formation energy isn't corrected for spin–orbit coupling.", "The gap in r²SCAN+U may be too narrow, but a U on Mo or W can also open a gap in a crystal that is really a metal.", "The magnetic orders were compared without spin–orbit coupling, which is strong on W, and can change which is lowest.", "r²SCAN+U can choose the wrong magnetic order, or give one to a crystal that really has none."], "caution": "Some of these results are doubtful; see the notes after them.", "values": {"formation_energy_eV_per_atom": -2.262, "energy_above_hull_meV_per_atom": 0, "band_gap_eV": 0.78, "gap_is_direct": false, "least_direct_gap_eV": 1.15, "density_g_per_cm3": 7.76, "volume_Å3_per_atom": 10.69, "magnetic_order": "ferromagnetic", "kind_of_order_is_decided_in_this_method": true, "net_moment_μB_per_formula_unit": 4.0, "band_gap_with_spin_orbit_eV": 0.8, "dimensions_of_bonding": 3, "is_polar": false, "nearest_neighbours_Å": {"W–O": 1.91, "Cr–O": 1.98}, "neighbours": {"Cr": "6 O (2 at 1.98 and 4 at 2.01 Å) [CrO₆ octahedron, angles 79 to 101°]", "W": "6 O (2 at 1.91 and 4 at 2.00 Å) [WO₆ octahedron, angles 78 to 102°]", "O1": "1 W at 1.91 Å and 2 Cr at 2.01 Å", "O2": "1 Cr at 1.98 Å and 2 W at 2.00 Å"}, "shortest_distances_of_other_pairs_Å": {"Cr–Cr": 3.11, "W–W": 3.11, "Cr–W": 3.54}, "lowest_mixture_of_other_formulas": [{"formula": "Cr2WO6", "space_group": "P4_2/mnm", "share_of_atoms": 0.75, "formation_energy_eV_per_atom": -2.315, "structure_is_from": "the Materials Project"}, {"formula": "WO2", "space_group": "P4_2/mnm", "share_of_atoms": 0.25, "formation_energy_eV_per_atom": -1.988, "structure_is_from": "the Materials Project"}], "energy_above_that_mixture_meV_per_atom": -28}, "structure": {"cell": {"a": 6.367, "b": 6.48, "c": 3.109}, "sites": [["Cr", "2a", 0, 0, 0], ["W", "2c", 0.5, 0, 0.5], ["O", "4h", 0.1997, 0, 0.5], ["O", "4i", 0, 0.305, 0]], "relaxed_in": "r²SCAN+U (U = 1 eV on Cr and 3 eV on W)", "before_relaxation": {"source": "a calculated one from the Materials Project", "space_group": "Cmmm", "cell": {"a": 6.473, "b": 6.708, "c": 2.924}, "sites": [["Cr", "2a", 0, 0, 0], ["W", "2c", 0.5, 0, 0.5], ["O", "4h", 0.2049, 0, 0.5], ["O", "4i", 0, 0.2953, 0]]}}, "notes_on_the_results": {"notes": ["Through its 6 O, Cr shares edges with 2 Cr, and corners with 8 W. Through its 6 O, W shares edges with 2 W, and corners with 8 Cr.", "Another structure of this formula, one built by analogy with a form of MnWO₄, in space group Pc, lies 47 meV per atom above the crystal.", "The gap depends on the magnetic order: on the k-points of the final runs in r²SCAN+U, an order with opposed spins at +12.1 meV per Cr or W atom has a gap about 0.5 eV wider than the given order's.", "Occupations of the d shells' natural orbitals, out of 1 for each spin, with U = 1 eV on Cr and 3 eV on W: Cr, majority 0.98, 0.97 × 2, 0.34, 0.29 and minority 0.22 × 2, 0.08 × 2, 0.06; W, majority 0.97, 0.40, 0.36, 0.35, 0.29 and minority 0.36, 0.34, 0.25, 0.24, 0.14.", "The electrons with a U may settle in several states, and this is the lowest that a search found in this cell.", "The band gap is indirect, from a point near k = (0.5, 0.5, 0.25) to Γ. Both edges of the gap belong to the majority spin. The least direct gap within one spin lies at the zone-boundary point k = (0, 1, 0). Here k is in the reciprocal axes of the conventional cell.", "A U works against bonds between atoms of Mo or W, and favours moments in their place. In our tests the U stretched the Mo–Mo pairs of four halides 0.6 to 0.7 Å beyond their measured lengths, which r²SCAN alone missed by 0.2 to 0.3. It stretched two other crystals' by 0.2, and left several as they were. In this crystal, atoms of Mo or W have moments, and their polyhedra share edges or faces. Not all such neighbours really bond. But if these do, their moments, their couplings and the gap may be false, and a form with shorter bonds may be more stable. An oxide may also seem much more stable than it is: of 36 with such moments, the U lowered the energy above the hull in 28, and by over 100 meV per atom in 11."]}, "run_times": {"relaxation_and_ground_state": ["r²SCAN+U single point, 18 runs: from 7 s (6 atoms, 72 k-points, spin-polarised, light settings) to 20 s (12 atoms, 192 k-points, spin-polarised, light settings) on 4 vCPUs (AMD EPYC), summing to 3.7 min.", "r²SCAN+U single point, 9 runs (spin-polarised): from 8 s (24 atoms, 80 k-points, light settings) to 32 s (24 atoms, 144 k-points) on 16 vCPUs, summing to 2.1 min.", "r²SCAN+U search for the lowest filling of the orbitals, 2 runs (6 atoms, 54 k-points, spin-polarised, light settings): 5 to 19 s each on 4 vCPUs (AMD EPYC).", "r²SCAN+U relaxation (6 atoms, 300 k-points, spin-polarised, 6 steps): 23 s on 4 vCPUs (AMD EPYC).", "r²SCAN+U relaxation, 2 runs (spin-polarised, 6 steps): 11 s (12 atoms, 64 k-points) and 25 s (24 atoms, 32 k-points) on 16 vCPUs (AMD EPYC).", "r²SCAN+U single point with band energies (6 atoms, 576 k-points, bands at 283 k-points, spin-polarised): 9 s on 16 vCPUs (AMD EPYC).", "r²SCAN+U single point with band energies, 2 runs (6 atoms, spin-polarised): 10 s (180 k-points, bands at 16 k-points) and 18 s (576 k-points, bands at 17 k-points) on 4 vCPUs (AMD EPYC).", "r²SCAN+U+SOC single point with band energies (6 atoms, 180 k-points, bands at 16 k-points): 60 s on 4 vCPUs (AMD EPYC).", "Together these used 70 vCPU-minutes."]}}